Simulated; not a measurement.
{"formula": "Rb6AuCl4", "space_group": "Cmcm", "property": "electric field gradients and quadrupole couplings", "method": {"name": "r²SCAN+rVV10", "program": "dft", "known_error": "In our tests on 74 crystals, none a known magnet or with a U, 83 quadrupole couplings lay typically 10% from the measured ones, but small ones can be far off, and in four salts with nearly degenerate d orbitals Fe's Mössbauer splittings were mostly 1.6 to 3 times too large."}, "notes": ["The gradients are for atoms at rest. Vzz is the tensor's principal value of largest size. A coupling is the size of eQVzz/h, for the isotope's tabulated quadrupole moment Q (Stone, IAEA, INDC(NDS)-0833, 2021). A site's number counts its element's sites in the structure's order. The gradients are calculated with harder PAW data than usual, which can change the gradients at elements other than Au by about a tenth.", "Spin–orbit coupling is left out, which can move the gradients at and beside Au. In our tests it moved some heavy elements' by next to nothing, and Bi's in Bi₂Se₃ by over half.", "The gradients are those of the magnetic state, whose order, uneven filling of the orbitals or slight distortion can give a site a gradient or an asymmetry that the structure's symmetry forbids. Where it makes a site's atoms differ, the largest is given. An NQR line leaves out the hyperfine field of that order, which would split it.", "The remaining notes are on the crystal's structure and ground state.", "Without a U, r²SCAN+rVV10 can turn an insulating oxide or halide with moments into a metal."], "caution": "Some of these results are doubtful; see the notes after them.", "structure": {"cell": {"a": 4.574, "b": 15.489, "c": 23.949}, "sites": [["Rb", "4a", 0, 0, 0], ["Rb", "4c", 0, 0.1724, 0.25], ["Rb", "8f", 0, 0.2726, 0.585], ["Rb", "8f", 0, 0.4487, 0.1621], ["Au", "4c", 0, 0.8389, 0.25], ["Cl", "8f", 0, 0.0901, 0.1233], ["Cl", "8f", 0, 0.3612, 0.0394]], "relaxed_in": "r²SCAN+rVV10", "starting_structure": "a calculated one from the Alexandria database"}, "values": {"sites": {"Rb1": {"Vzz_1e21_V_per_m2": -0.74, "asymmetry": 0.44, "isotope": "87Rb", "quadrupole_coupling_size_MHz": 2.38, "highest_NQR_line_MHz": 1.23}, "Rb2": {"Vzz_1e21_V_per_m2": -3.19, "asymmetry": 0.76, "isotope": "87Rb", "quadrupole_coupling_size_MHz": 10.3, "highest_NQR_line_MHz": 5.62}, "Rb3": {"Vzz_1e21_V_per_m2": 2.78, "asymmetry": 0.29, "isotope": "87Rb", "quadrupole_coupling_size_MHz": 8.97, "highest_NQR_line_MHz": 4.54}, "Rb4": {"Vzz_1e21_V_per_m2": 1.88, "asymmetry": 0.86, "isotope": "87Rb", "quadrupole_coupling_size_MHz": 6.06, "highest_NQR_line_MHz": 3.38}, "Cl1": {"Vzz_1e21_V_per_m2": -0.35, "asymmetry": 0.32, "isotope": "35Cl", "quadrupole_coupling_size_MHz": 0.686, "highest_NQR_line_MHz": 0.349}, "Cl2": {"Vzz_1e21_V_per_m2": 0.23, "asymmetry": 0.27, "isotope": "35Cl", "quadrupole_coupling_size_MHz": 0.462, "highest_NQR_line_MHz": 0.234}}}, "ground_state": {"method": "r²SCAN+rVV10", "program": "dft", "energy_above_hull_meV_per_atom": 62, "magnetic_order": "ferromagnetic", "kind_of_order_is_decided_in_this_method": false}, "notes_on_the_results": {"notes": ["At Au, a coarser mesh of k-points changes the gradient by 11%.", "By Löwdin's projections, Au's d orbitals hold 9.95 electrons, and dxy + dx²−y² − (dxz + dyz)/2 − dz² is 0.00, with z along the axis of Vzz. These counts move charge from anions to cations, so they compare only between sites with like neighbours, and to about 0.03 electron. A positive imbalance makes Vzz more positive, but uneven p orbitals, which aren't counted, often outweigh it.", "At Rb1, Rb2, Rb3, Rb4, Cl1 and Cl2, a coarser mesh of k-points may change the gradient by up to a quarter, or by 0.04 × 10²¹ V/m² where it is small.", "Where the asymmetry is near 1, Vzz's sign and axis say little.", "The remaining notes are on the crystal's structure and ground state.", "The magnetic order is undecided, since a rougher run with opposed spins, which are slight within the atomic spheres, ended near or below parallel spins and wasn't followed up. DFT often gives a metal weak moments that the real one lacks, so this one's may not be real.", "The ground state's Fermi level lies about 0.7 eV above a gap of about 2.6 eV, with 2 electrons between them for every 22 atoms."]}, "run_times": {"this_property": ["r²SCAN+rVV10 single point with electric field gradients, 2 runs (22 atoms, spin-polarised, 800 eV cutoff): 7.1 min (225 k-points) and 7.1 min (216 k-points) on 16 vCPUs (AMD EPYC).", "r²SCAN+rVV10 single point (22 atoms, 225 k-points, spin-polarised): 7.8 min on 16 vCPUs (Intel Xeon).", "Together these used 5.9 vCPU-hours."]}}